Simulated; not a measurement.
{"formula": "Zr5Mn4In", "space_group": "P4/mmm", "property": "electric field gradients and quadrupole couplings", "method": {"name": "r²SCAN", "program": "dft", "known_error": "In our tests on 74 crystals, none a known magnet or with a U, 83 quadrupole couplings lay typically 10% from the measured ones, but small ones can be far off, and in four salts with nearly degenerate d orbitals Fe's Mössbauer splittings were mostly 1.6 to 3 times too large."}, "notes": ["The gradients are for atoms at rest. Vzz is the tensor's principal value of largest size. A coupling is the size of eQVzz/h, for the isotope's tabulated quadrupole moment Q (Stone, IAEA, INDC(NDS)-0833, 2021). A site's number counts its element's sites in the structure's order.", "Spin–orbit coupling is left out, which can move the gradients at and beside In. In our tests it moved some heavy elements' by next to nothing, and Bi's in Bi₂Se₃ by over half.", "The gradients are those of the magnetic state, whose order, uneven filling of the orbitals or slight distortion can give a site a gradient or an asymmetry that the structure's symmetry forbids. Where it makes a site's atoms differ, the largest is given. An NQR line leaves out the hyperfine field of that order, which would split it.", "The remaining notes are on the crystal's structure and ground state.", "r²SCAN can give a metal moments that are too large, or that the real one lacks, and can choose the wrong order.", "r²SCAN's large moments on Mn made several metals' volumes over 5% too large in our tests."], "caution": "The crystal's structure or ground state is in some doubt; see the notes after the results.", "structure": {"cell": {"a": 3.102, "c": 20.471}, "sites": [["Zr", "1a", 0, 0, 0], ["Zr", "2g", 0, 0, 0.1945], ["Zr", "2g", 0, 0, 0.3858], ["Mn", "2h", 0.5, 0.5, 0.0953], ["Mn", "2h", 0.5, 0.5, 0.291], ["In", "1d", 0.5, 0.5, 0.5]], "relaxed_in": "r²SCAN", "starting_structure": "a guess, made by putting other elements into a known structure and scaling its cell"}, "values": {"sites": {"Zr1": {"Vzz_1e21_V_per_m2": -0.91, "asymmetry": 0.0, "isotope": "91Zr", "quadrupole_coupling_size_MHz": 3.87, "highest_NQR_line_MHz": 1.16}, "Zr2": {"Vzz_1e21_V_per_m2": -3.39, "asymmetry": 0.0, "isotope": "91Zr", "quadrupole_coupling_size_MHz": 14.4, "highest_NQR_line_MHz": 4.33}, "Zr3": {"Vzz_1e21_V_per_m2": 0.61, "asymmetry": 0.0, "isotope": "91Zr", "quadrupole_coupling_size_MHz": 2.6, "highest_NQR_line_MHz": 0.78}, "Mn1": {"Vzz_1e21_V_per_m2": -0.79, "asymmetry": 0.0, "isotope": "55Mn", "quadrupole_coupling_size_MHz": 6.29, "highest_NQR_line_MHz": 1.89}, "Mn2": {"Vzz_1e21_V_per_m2": -2.44, "asymmetry": 0.0, "isotope": "55Mn", "quadrupole_coupling_size_MHz": 19.5, "highest_NQR_line_MHz": 5.85}, "In": {"Vzz_1e21_V_per_m2": -12.1, "asymmetry": 0.0, "Vzz_axis": "along c", "isotope": "115In", "quadrupole_coupling_size_MHz": 226, "highest_NQR_line_MHz": 37.6}}}, "ground_state": {"method": "r²SCAN", "program": "dft", "energy_above_hull_meV_per_atom": 124, "magnetic_order": "antiferromagnetic"}, "notes_on_the_results": {"notes": ["By Löwdin's projections, In's p orbital along the axis of Vzz holds 0.98 electrons, and the two across it 0.74 each on average. These counts move charge from anions to cations, so they compare only between sites with like neighbours, and to about 0.03 electron. In our tests such counts followed large changes of a gradient, but not always those of about 10%.", "At Zr1, Zr2, Zr3, Mn1 and Mn2, a coarser mesh of k-points may change the gradient by up to a quarter, or by 0.04 × 10²¹ V/m² where it is small.", "The remaining notes are on the crystal's structure and ground state.", "The crystal's relaxation moved far from the starting structure."]}, "run_times": {"this_property": ["r²SCAN single point with electric field gradients, 2 runs (10 atoms, spin-polarised): 65 s (968 k-points) and 1.8 min (2,028 k-points) on 16 vCPUs (AMD EPYC).", "r²SCAN single point (10 atoms, 484 k-points, spin-polarised): 46 s on 16 vCPUs (AMD EPYC).", "Together these used 58 vCPU-minutes."]}}